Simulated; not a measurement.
{"formula": "Ba3ZrTi2O9", "space_group": "P-3m1", "property": "lattice thermal conductivity", "of": {"temperature_K": 300}, "method": {"name": "harmonic phonons by finite displacements in r²SCAN", "program": "Our DFT code for the forces and phonopy 4.13 for the interpolation, with our own scripts for the force constants and sums", "known_error": "In our tests of r²SCAN, 11 of 136 crystals with a measured structure had an imaginary mode, and in 7 crystals whose lowest mode was at 20i to 73i cm⁻¹, VASP's lay within 9 cm⁻¹ of it."}, "notes": ["The remaining notes are on the crystal's structure and ground state.", "The gap in r²SCAN is typically 20 to 30% too narrow, by our tests."], "caution": "Some of these results are doubtful; see the notes after them.", "values": {"conductivity_W_per_m_K": null}, "structure": {"cell": {"a": 5.742, "c": 7.042}, "sites": [["Ba", "1a", 0, 0, 0], ["Ba", "2d", "1/3", "2/3", 0.3275], ["Zr", "1b", 0, 0, 0.5], ["Ti", "2d", "1/3", "2/3", 0.8375], ["O", "3e", 0.5, 0, 0], ["O", "6i", 0.1719, 0.8281, 0.674]], "relaxed_in": "r²SCAN", "starting_structure": "a calculated one from the Alexandria database"}, "ground_state": {"method": "r²SCAN", "program": "our DFT code", "energy_above_hull_meV_per_atom": 6, "magnetic_order": "none"}, "notes_on_the_results": {"notes": ["No conductivity was calculated, since the Boltzmann equation needs every phonon to be real.", "There are imaginary modes at 2 of the 4 wavevectors that were calculated. The lowest calculated mode is 122i cm⁻¹ at Γ. It has 61% of its kinetic energy on O and 32% on Ti, and moves the atoms mostly perpendicular to c. O moves furthest. So the crystal would distort at 0 K, unless zero-point motion prevents it. Heat can make such a structure stable, which harmonic phonons can't show."]}, "run_times": {"this_property": ["Our DFT code, r²SCAN single point (15 atoms, 144 k-points): 14 s on 4 vCPUs (AMD EPYC).", "Our DFT code, r²SCAN single point, 52 runs: from 11 s (15 atoms, 144 k-points) to 29 s (30 atoms, 72 k-points) on 16 vCPUs (AMD EPYC), summing to 18 min.", "Our DFT code, r²SCAN DFPT permittivity and Born charges with their ground state (15 atoms, 100 k-points, further k-points of its own for the field's response): 20 s on 16 vCPUs (AMD EPYC).", "phonopy, phonon spectrum and thermal properties from given force constants (15 atoms): 4 s on 4 vCPUs (AMD EPYC).", "phonopy, phonon density of states from given force constants (15 atoms): 3 s on 4 vCPUs (AMD EPYC).", "Together these used 4.9 vCPU-hours."]}}